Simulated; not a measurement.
{"formula": "K3Ca2PtO6", "space_group": "C2/m", "property": "electric field gradients and quadrupole couplings", "method": {"name": "r²SCAN", "program": "dft", "known_error": "In our tests on 74 crystals, none a known magnet or with a U, 83 quadrupole couplings lay typically 10% from the measured ones, but small ones can be far off, and in four salts with nearly degenerate d orbitals Fe's Mössbauer splittings were mostly 1.6 to 3 times too large."}, "notes": ["The gradients are for atoms at rest. Vzz is the tensor's principal value of largest size. A coupling is the size of eQVzz/h, for the isotope's tabulated quadrupole moment Q (Stone, IAEA, INDC(NDS)-0833, 2021). A site's number counts its element's sites in the structure's order.", "Spin–orbit coupling is left out, which can move the gradients at and beside Pt. In our tests it moved some heavy elements' by next to nothing, and Bi's in Bi₂Se₃ by over half.", "The gradients are those of the magnetic state, whose order, uneven filling of the orbitals or slight distortion can give a site a gradient or an asymmetry that the structure's symmetry forbids. Where it makes a site's atoms differ, the largest is given. An NQR line leaves out the hyperfine field of that order, which would split it.", "The remaining notes are on the crystal's structure and ground state.", "The ground state's two gaps alone don't show whether spin–orbit coupling has inverted the bands.", "Without a U, r²SCAN can turn an insulating oxide or halide with moments into a metal.", "The magnetic orders were compared without spin–orbit coupling, which is strong on Pt, and can change which is lowest.", "r²SCAN can give a metal moments that are too large, or that the real one lacks, and can choose the wrong order."], "caution": "Some of these results are doubtful; see the notes after them.", "structure": {"cell": {"a": 5.822, "b": 10.021, "c": 6.373, "beta": 107.99}, "sites": [["K", "2a", 0, 0, 0], ["K", "4g", 0, 0.3314, 0], ["Ca", "4h", 0, 0.166, 0.5], ["Pt", "2d", 0, 0.5, 0.5], ["O", "4i", 0.2684, 0, 0.6885], ["O", "8j", 0.2083, 0.3541, 0.686]], "relaxed_in": "r²SCAN", "starting_structure": "a calculated one from the Alexandria database"}, "values": {"sites": {"K1": {"Vzz_1e21_V_per_m2": -6.06, "asymmetry": 0.19, "Vzz_axis": "at 34° to its shortest bond (to O)", "isotope": "39K", "quadrupole_coupling_size_MHz": 8.84, "highest_NQR_line_MHz": 4.45}, "K2": {"Vzz_1e21_V_per_m2": -5.28, "asymmetry": 0.1, "Vzz_axis": "at 50° to its shortest bond (to O)", "isotope": "39K", "quadrupole_coupling_size_MHz": 7.69, "highest_NQR_line_MHz": 3.85}, "Ca": {"Vzz_1e21_V_per_m2": 3.53, "asymmetry": 0.11, "isotope": "43Ca", "quadrupole_coupling_size_MHz": 3.48, "highest_NQR_line_MHz": 0.745}, "Pt": {"Vzz_1e21_V_per_m2": null}, "O1": {"Vzz_1e21_V_per_m2": 13.2, "asymmetry": 0.01, "isotope": "17O", "quadrupole_coupling_size_MHz": 8.19, "highest_NQR_line_MHz": 2.46}, "O2": {"Vzz_1e21_V_per_m2": 12.0, "asymmetry": 0.24, "isotope": "17O", "quadrupole_coupling_size_MHz": 7.42, "highest_NQR_line_MHz": 2.2}}}, "ground_state": {"method": "r²SCAN", "program": "dft", "energy_above_hull_meV_per_atom": 17, "magnetic_order": "ferromagnetic", "kind_of_order_is_decided_in_this_method": false}, "notes_on_the_results": {"notes": ["In 10²¹ V/m², Vzz comes out as −11.7 (asymmetry 0.39) at Pt. That isn't given as a value, since it's what is left of large parts that cancel, on which our codes have disagreed.", "At Ca, O1 and O2, a coarser mesh of k-points may change the gradient by up to a quarter, or by 0.04 × 10²¹ V/m² where it is small.", "The remaining notes are on the crystal's structure and ground state.", "The magnetic order is undecided, since the lowest states are too close to rank with confidence.", "The ground state's Fermi level lies about 0.2 eV below a gap of about 2.4 eV, with 1 hole between them for every 12 atoms.", "Spin–orbit coupling takes the ground state's largest spin moment from 0.34 to 0.14 μB."]}, "run_times": {"this_property": ["r²SCAN single point with electric field gradients, 2 runs (12 atoms, spin-polarised): 1.8 min (567 k-points) and 2.3 min (1,210 k-points) on 16 vCPUs (Intel Xeon)."]}}